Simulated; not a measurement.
{"formula": "Na3DyCl6", "space_group": "P2_1/c", "property": "point defect", "of": {"defect": "interstitial Na"}, "method": {"name": "HSE06 supercell at one k-point, with the atoms held where r²SCAN+rVV10 left them after a search in PBEsol, and corrected for its size", "program": "VASP 6.6.1, with our DFT code for the band gap and the permittivities, and pydefect 0.10.1 for the correction"}, "notes": ["Only its likeliest places were calculated, so a lower one may have been missed. Only the nearest neighbours are listed, so longer bonds may be left out.", "The remaining notes are on the crystal's structure and ground state.", "Dy is calculated as trivalent, with its 4f electrons held in the core, so their moment and levels are left out. Its PAW file is pslibrary's, regenerated with an added f projector that was set by agreement with VASP.", "The gap in r²SCAN+rVV10 is usually too narrow, but the 4f levels that are left out, above all Pr's and Tb's, can really lie inside a wide gap, and make the real one narrower still."], "caution": "Some of these results are doubtful; see the notes after them.", "structure": {"cell": {"a": 6.7, "b": 7.226, "c": 11.932, "beta": 122.89}, "sites": [["Na", "2a", 0, 0, 0], ["Na", "4e", 0.2077, 0.0882, 0.7418], ["Dy", "2d", 0.5, 0, 0.5], ["Cl", "4e", 0.1114, 0.1802, 0.4313], ["Cl", "4e", 0.2518, 0.6917, 0.4205], ["Cl", "4e", 0.4052, 0.0625, 0.2576]], "relaxed_in": "r²SCAN+rVV10", "starting_structure": "a measured one from the Crystallography Open Database"}, "values": {"host_band_gap_eV": 6.77, "stable_charges": [1, 0], "further_charges_may_be_stable": true, "transition_levels": [{"charges": "+1/0", "above_valence_band_eV": null, "below_conduction_band_eV": null}]}, "ground_state": {"method": "r²SCAN+rVV10", "program": "our DFT code", "energy_above_hull_meV_per_atom": 7, "magnetic_order_without_4f_moments": "none"}, "notes_on_the_results": {"notes": ["Charges from +1 to −1 were calculated, in a supercell of 60 atoms whose images lie 9.9 Å apart. There, at one mean-value k-point, away from Γ, VASP relaxed seven defect structures with PBEsol, and then, with r²SCAN+rVV10, the best at each charge that the defect held. A relaxation stops, often at its first step in the second functional, once it is predicted to gain under 4 meV more in the first or 8 meV in the second, and that gain is counted. One that runs out of steps may have up to 50 meV left. The size correction (after Kumagai and Oba) uses a static permittivity taken as 7 to 40 by axis. In our DFT code's perturbation theory with r²SCAN a polar vibration is too near zero in frequency to fix the permittivity, and that vibration is taken as real and very soft.", "VASP then ran HSE06 on two of the defect's structures and on the perfect cell, with the atoms held. Those are the states that were stable in r²SCAN or might become so, and the hybrid hasn't tested any other charge. The valence-band top is the perfect cell's highest level, moved by r²SCAN's step from its k-point to the true top, and the gap of 6.8 eV is HSE06's by our DFT code. The 4f electrons of Dy are held in the core, so any band edge, level or trapping that they would bring is left out.", "As the Fermi level rises through the gap, the defect's charge goes from +1 to 0. (+1/0) isn't settled: at a charge of 0, the study in r²SCAN, with self-interaction taken out, traps its electron, and the hybrid binds it less than that study does, and by under 0.6 eV if at all, on a structure from that study. It isn't known whether the defect can turn negative.", "Counting from the valence-band top, the study from r²SCAN+rVV10's energies, in the same gap, has (+1/0) at 5.49 eV. That study's energy at a charge of 0 isn't plain r²SCAN's, whose self-interaction tends to spread a carrier. The trapped electron's energy is taken from its orbital, as calculated in the same structure without that carrier.", "At a charge of +1, it has 5 Cl at 2.52 to 2.76 Å, and one Na atom has moved 0.7 Å away from it.", "With self-interaction taken out, the study in r²SCAN traps an electron 1.27 eV from the conduction-band bottom, at a charge of 0. Methods can differ by half an eV or more on such a carrier, even on one structure.", "These further numbers aren't settled. A state at a charge of 0 isn't counted, since a carrier is bound less than in r²SCAN with its self-interaction taken out. If it is counted, then by HSE06's own states, at +1 and 0, (+1/0) lies 0.51 eV below the conduction-band bottom.", "No starting structure put a second electron into the first one's distortion, so a state with two may lie lower than any here, which would deepen its level or add one.", "HSE06 often makes so wide a gap too narrow, by a few tenths of an eV or, in the widest, by over 2 eV, so levels may lie further from one edge or both than is given, and one just inside the true gap may be missed."], "on_the_method": {"known_error": "This sort of defect wasn't checked systematically, but donors' levels deeper than 0.1 eV were 0.3 eV from measured ones on average, and anion vacancies' 0.5 eV."}}, "run_times": {"this_property": ["Our DFT code, r²SCAN single point (20 atoms, 24 k-points): 13 s on 4 vCPUs (Intel Xeon).", "Our DFT code, r²SCAN single point (20 atoms, 90 k-points): 13 s on 16 vCPUs (Intel Xeon).", "Our DFT code, r²SCAN single point with band energies, 2 runs (20 atoms, 24 k-points): 7 s (bands at 51 k-points) and 10 s (bands at 24 k-points) on 16 vCPUs.", "Our DFT code, r²SCAN single point with band energies (20 atoms, 40 k-points, bands at 4 k-points): 23 s on 4 vCPUs (Intel Xeon).", "Our DFT code, HSE06 single point with band energies (20 atoms, 12 k-points, bands at 3 k-points): 85 s on 16 vCPUs (Intel Xeon).", "Our DFT code, r²SCAN DFPT Γ-point phonons, permittivity and Born charges with their ground state (20 atoms, 24 k-points, 96-point k-mesh for the field's response in a reduced basis): 10 min on 16 vCPUs (Intel Xeon).", "pydefect, finite-size charge corrections, 13 runs: 2 to 4 s each on 4 vCPUs (AMD EPYC), summing to 36 s.", "Its runs, timed or not, include those on the perfect crystal, and the semilocal search for the defect's structures."]}}